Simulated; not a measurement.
{"material": "amorphous Hf₀.₇Nd₀.₃O₁.₈₅ on 4H-SiC", "family": "amorphous insulators on GaN and silicon carbide", "design": {"channel": "4H-SiC", "host": "Hf", "guest": "Nd", "share": 0.3, "nitrogen": 0}, "what": "one cell of amorphous Hf₀.₇Nd₀.₃O₁.₈₅", "formula": "Hf24Nd10O63", "method": "Quenched from the melt with the learned potential PET-MAD, which also gave the vibrations, and relaxed with its cell in r²SCAN (our DFT code). The gap with vibrations is from one snapshot, so its difference from the gap at rest is noisy. A gap is at Γ. It passes over one filled level for every 20 anions, and up to as many empty ones that are spread over fewer than ten atoms. The optical permittivity is from r²SCAN in VASP.", "check_against_measurements": {"summary": "Barriers for holes were compared with 18 photoemission values from three groups, mostly of simple oxides on GaN. A change of insulator within one group's values was 0.63 eV off, against 1.03 eV for predicting no change, but among the metal oxides alone it was hardly better than predicting no change. Barriers for electrons failed the same check (1.6 eV off, no better than no change), and oxynitrides, the interface's own dipole and the other properties are unchecked.", "properties": {"barrier for holes": {"bar": "missed, with an error in a change of 0.63 eV, where 0.5 was allowed and predicting no change gives 1.03", "least_change_taken_as_resolved": "0.65 eV"}}, "failed": {"barrier for electrons": "an error in a change of 1.63 eV, against a bar of 0.50 and 1.60 for predicting no change"}}, "known_limit": "Against 12 measured cases on GaN and SiC, ten of this method's conduction edges were within about 0.8 eV, as often high as low. MgO's was about 3 eV too low, and that of an oxide of Al and Ti 1.5 eV too high. So a change in the barrier for electrons between insulators was no better than predicting none. Where our DFT code holds a lanthanide's 4f shell in the core, it uses pslibrary's PAW files with an added f projector. That projector was set by agreement with VASP, so a repeat in VASP isn't wholly independent.", "caveats": ["The learned potential treated Nd as La. DFT has Nd with its 4f shell in the core, so the edges leave out any 4f levels.", "By our own rule, a cell is partly crystallised if its cations' strongest Bragg peak is over half a perfect crystal's. Glassy ones have 0.15 to 0.4 of it, and some lie between.", "The hybrid's gaps of these glasses can miss those of real films by about 2 eV either way. Silica's is 9.9 eV against a measured 8.9 (Afanas'ev and Stesmans, 2000), and MgO's barriers on GaN are 2.3 eV for holes and 0.1 for electrons, against a measured 1.2 and 2.8 (Supardan and colleagues, 2019)."], "quench_ps": 13.8, "partly_crystallised": false, "density_g_cm3": 8.447, "optical_permittivity_zz": 4.168, "gap_ev": {"r2scan": 4.386, "hse06": 5.464, "dielectric_dependent_pbe0": 6.131, "dielectric_dependent_pbe0_with_vibrations": 5.809}, "cations": {"Hf": {"anions_around": 6.458, "median_bond_angstrom": 2.103}, "Nd": {"anions_around": 7.1, "median_bond_angstrom": 2.437}}, "largest_force_left_ev_angstrom": 0.05, "structure_from_learned_potential": {"lattice_angstrom": [[11.064, 0.0, 0.0], [0.0, 11.064, 0.0], [0.0, 0.0, 11.064]], "sites_fractional": [["Hf", 0.0415, 0.1769, 0.2877], ["O", 0.5308, 0.8571, 0.4359], ["Hf", 0.0957, 0.7252, 0.7042], ["O", 0.1031, 0.3336, 0.8578], ["O", 0.7988, 0.3469, 0.586], ["O", 0.8906, 0.2447, 0.378], ["Hf", 0.5576, 0.6712, 0.4671], ["Hf", 0.3822, 0.8952, 0.572], ["Hf", 0.2823, 0.3387, 0.1913], ["Hf", 0.0435, 0.2468, 0.004], ["Hf", 0.3485, 0.5556, 0.6575], ["Nd", 0.0905, 0.8918, 0.4205], ["Nd", 0.9173, 0.381, 0.768], ["O", 0.8966, 0.4809, 0.9981], ["O", 0.7013, 0.6968, 0.3312], ["O", 0.4246, 0.838, 0.7785], ["O", 0.1811, 0.568, 0.31], ["O", 0.0362, 0.5701, 0.8115], ["Hf", 0.442, 0.8767, 0.2708], ["O", 0.6011, 0.8385, 0.174], ["O", 0.3873, 0.4868, 0.1423], ["O", 0.7149, 0.6985, 0.9452], ["O", 0.7154, 0.5458, 0.4878], ["O", 0.1506, 0.417, 0.0723], ["Nd", 0.6091, 0.6123, 0.1247], ["O", 0.5165, 0.5688, 0.7655], ["Hf", 0.7785, 0.3418, 0.0721], ["O", 0.9654, 0.799, 0.8237], ["O", 0.8316, 0.923, 0.1132], ["Nd", 0.6618, 0.0146, 0.0326], ["O", 0.1811, 0.18, 0.1355], ["O", 0.1892, 0.8728, 0.6379], ["O", 0.9479, 0.5234, 0.42], ["O", 0.3177, 0.4466, 0.8121], ["O", 0.6249, 0.3059, 0.3783], ["Hf", 0.3301, 0.7856, 0.9417], ["O", 0.7841, 0.8784, 0.4613], ["O", 0.9662, 0.08, 0.6939], ["O", 0.6398, 0.4378, 0.0082], ["O", 0.4366, 0.0411, 0.1941], ["Hf", 0.7621, 0.8648, 0.2681], ["O", 0.3178, 0.8152, 0.1507], ["O", 0.5888, 0.1465, 0.8751], ["O", 0.1436, 0.3274, 0.3301], ["Hf", 0.778, 0.3886, 0.4009], ["O", 0.0468, 0.0824, 0.9444], ["O", 0.9617, 0.7614, 0.577], ["Hf", 0.9233, 0.189, 0.5527], ["O", 0.4967, 0.1054, 0.424], ["O", 0.9326, 0.7591, 0.3126], ["Nd", 0.1638, 0.0667, 0.7634], ["O", 0.2848, 0.4112, 0.5562], ["O", 0.2512, 0.6748, 0.8026], ["O", 0.0519, 0.9994, 0.2438], ["O", 0.2216, 0.9348, 0.9499], ["O", 0.054, 0.0975, 0.4587], ["O", 0.4517, 0.6765, 0.2998], ["Hf", 0.5846, 0.7348, 0.817], ["O", 0.9468, 0.2713, 0.1576], ["O", 0.2205, 0.6487, 0.029], ["O", 0.4084, 0.2421, 0.095], ["O", 0.3968, 0.7124, 0.5676], ["Hf", 0.8823, 0.6432, 0.9106], ["O", 0.1623, 0.5989, 0.5882], ["Hf", 0.65, 0.4911, 0.6587], ["Hf", 0.6435, 0.012, 0.4741], ["Nd", 0.4444, 0.2764, 0.5362], ["O", 0.4961, 0.5098, 0.5384], ["Hf", 0.4865, 0.0246, 0.7972], ["Nd", 0.0295, 0.8984, 0.057], ["O", 0.3919, 0.2956, 0.326], ["Hf", 0.3023, 0.6318, 0.1984], ["O", 0.6502, 0.7132, 0.6325], ["Hf", 0.5313, 0.1935, 0.2601], ["O", 0.5663, 0.3373, 0.7004], ["Hf", 0.8509, 0.6814, 0.4546], ["O", 0.7879, 0.5445, 0.7664], ["O", 0.5554, 0.9711, 0.63], ["Hf", 0.1253, 0.4509, 0.4765], ["O", 0.3531, 0.0624, 0.659], ["O", 0.6588, 0.9105, 0.8331], ["O", 0.3027, 0.9029, 0.4043], ["O", 0.4815, 0.6962, 0.9748], ["O", 0.6618, 0.2133, 0.1291], ["O", 0.7656, 0.0973, 0.5719], ["Nd", 0.8215, 0.9207, 0.6927], ["O", 0.68, 0.0293, 0.293], ["O", 0.3401, 0.1466, 0.8798], ["O", 0.9609, 0.6986, 0.0625], ["Hf", 0.181, 0.5061, 0.9066], ["Nd", 0.4892, 0.3352, 0.902], ["Hf", 0.3268, 0.0738, 0.0424], ["O", 0.7852, 0.457, 0.2251], ["O", 0.8654, 0.2544, 0.9359], ["O", 0.4529, 0.9559, 0.9736], ["O", 0.0413, 0.3318, 0.5845], ["Nd", 0.9901, 0.5399, 0.1911]]}, "structure_after_r2scan": {"lattice_angstrom": [[11.007, -0.117, 0.09], [-0.117, 10.922, 0.015], [0.09, 0.015, 11.013]], "sites_fractional": [["Hf", 0.0409, 0.175, 0.287], ["O", 0.535, 0.8584, 0.437], ["Hf", 0.0953, 0.7247, 0.702], ["O", 0.1004, 0.3348, 0.8568], ["O", 0.7964, 0.349, 0.5938], ["O", 0.8918, 0.2382, 0.3842], ["Hf", 0.5592, 0.6714, 0.4666], ["Hf", 0.3847, 0.8989, 0.5715], ["Hf", 0.2838, 0.343, 0.1917], ["Hf", 0.039, 0.2466, 0.0034], ["Hf", 0.3499, 0.5523, 0.658], ["Nd", 0.0909, 0.8923, 0.424], ["Nd", 0.9149, 0.3836, 0.772], ["O", 0.9008, 0.4792, 0.9974], ["O", 0.7034, 0.6966, 0.3266], ["O", 0.4279, 0.8394, 0.7756], ["O", 0.1794, 0.5651, 0.3069], ["O", 0.0326, 0.5695, 0.8083], ["Hf", 0.4441, 0.882, 0.2745], ["O", 0.6026, 0.8399, 0.1711], ["O", 0.3898, 0.4943, 0.139], ["O", 0.7117, 0.6973, 0.9499], ["O", 0.7149, 0.5425, 0.4843], ["O", 0.1493, 0.4178, 0.0747], ["Nd", 0.602, 0.6145, 0.1246], ["O", 0.5185, 0.5653, 0.7654], ["Hf", 0.7755, 0.3431, 0.0724], ["O", 0.9605, 0.7988, 0.8194], ["O", 0.8318, 0.9293, 0.1054], ["Nd", 0.6559, 0.0137, 0.0341], ["O", 0.1814, 0.1797, 0.1361], ["O", 0.1912, 0.8769, 0.6399], ["O", 0.9478, 0.5195, 0.4168], ["O", 0.3172, 0.447, 0.8174], ["O", 0.6282, 0.2866, 0.3959], ["Hf", 0.3297, 0.7882, 0.9386], ["O", 0.7876, 0.8833, 0.4569], ["O", 0.9732, 0.0688, 0.6934], ["O", 0.6368, 0.4373, 0.0104], ["O", 0.4449, 0.0429, 0.1845], ["Hf", 0.765, 0.8677, 0.2629], ["O", 0.3171, 0.8231, 0.1529], ["O", 0.5902, 0.153, 0.8806], ["O", 0.1473, 0.3232, 0.3333], ["Hf", 0.7808, 0.3821, 0.4047], ["O", 0.0462, 0.0806, 0.9473], ["O", 0.9639, 0.7627, 0.5721], ["Hf", 0.9304, 0.1843, 0.5589], ["O", 0.4858, 0.0921, 0.4182], ["O", 0.9399, 0.7585, 0.3097], ["Nd", 0.1661, 0.0595, 0.7687], ["O", 0.2826, 0.406, 0.5582], ["O", 0.249, 0.6748, 0.8009], ["O", 0.05, 0.995, 0.2448], ["O", 0.2181, 0.9346, 0.9464], ["O", 0.0591, 0.0963, 0.4594], ["O", 0.452, 0.6796, 0.2989], ["Hf", 0.586, 0.7337, 0.8181], ["O", 0.9449, 0.2733, 0.1608], ["O", 0.2162, 0.6521, 0.0304], ["O", 0.408, 0.2472, 0.0931], ["O", 0.4002, 0.7127, 0.5692], ["Hf", 0.8797, 0.6454, 0.9117], ["O", 0.1643, 0.6006, 0.5839], ["Hf", 0.6516, 0.4825, 0.6558], ["Hf", 0.648, 0.0193, 0.4715], ["Nd", 0.4369, 0.2671, 0.5354], ["O", 0.496, 0.5074, 0.5385], ["Hf", 0.4905, 0.0317, 0.7962], ["Nd", 0.0301, 0.8987, 0.0609], ["O", 0.3973, 0.304, 0.3254], ["Hf", 0.3012, 0.638, 0.1971], ["O", 0.6577, 0.7172, 0.6296], ["Hf", 0.5296, 0.1946, 0.261], ["O", 0.5548, 0.3298, 0.6965], ["Hf", 0.8524, 0.6802, 0.4501], ["O", 0.7824, 0.5425, 0.7702], ["O", 0.5575, 0.9776, 0.628], ["Hf", 0.1263, 0.4505, 0.4768], ["O", 0.3556, 0.0722, 0.6567], ["O", 0.6623, 0.9129, 0.833], ["O", 0.301, 0.8978, 0.4051], ["O", 0.4779, 0.6966, 0.9751], ["O", 0.6619, 0.2101, 0.1313], ["O", 0.7693, 0.0959, 0.5789], ["Nd", 0.8197, 0.9137, 0.6858], ["O", 0.6815, 0.0301, 0.2896], ["O", 0.3406, 0.1512, 0.8795], ["O", 0.9582, 0.6996, 0.0637], ["Hf", 0.1768, 0.507, 0.9068], ["Nd", 0.4864, 0.3397, 0.9005], ["Hf", 0.3258, 0.077, 0.042], ["O", 0.7829, 0.4544, 0.2286], ["O", 0.8631, 0.2526, 0.9352], ["O", 0.4502, 0.9567, 0.9695], ["O", 0.037, 0.3362, 0.5922], ["Nd", 0.9889, 0.5392, 0.1903]]}, "run_times": ["r²SCAN and HSE06 on the channel's crystal in our DFT code (8 atoms): 8 s on 16 vCPUs (Intel Xeon).", "melt, quench and vibrations of the glass with PET-MAD, 6 runs (97 atoms): 1,496 to 2,676 s each on 4 vCPUs (AMD EPYC).", "r²SCAN relaxation of the glass in our DFT code, 6 runs (97 atoms): 206 to 702 s each on 16 vCPUs (AMD EPYC, Intel Xeon).", "levels of the glass in our DFT code, once with HSE06 and twice with dielectric-dependent PBE0, 6 runs (97 atoms): 371 to 950 s each on 16 vCPUs (AMD EPYC, Intel Xeon).", "melt and quench of the insulator on the channel with PET-MAD, 10 runs (274 atoms): 667 to 1,677 s each on 16 vCPUs (AMD EPYC, Intel Xeon).", "r²SCAN relaxation of the stack in our DFT code, 10 runs (370 atoms): 301 to 1,087 s each on 16 vCPUs (AMD EPYC, Intel Xeon)."]}